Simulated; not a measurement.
{"formula": "ScPd7As2", "space_group": "I4/mmm", "property": "plasma frequency and Fermi velocity", "method": {"name": "r²SCAN", "program": "The DFT code and BoltzTraP2 26.3.1", "known_error": "In our tests on 28 metals, its plasma frequencies missed the measured ones by 13% in the median and were mostly too high, most of all in the magnets Fe and FeSn, at 1.7 and 2.6 times the measured."}, "notes": ["BoltzTraP2 interpolated the bands from 302 irreducible k-points. The sums over the Fermi surface are at 300 K, without spin–orbit coupling. The plasma frequency is Drude's, unscreened. All electrons are taken to have one mean free path λ, which isn't calculated. Correlations that make electrons heavier are left out."], "values": {"plasma_frequency_eV": 3.99, "rms_fermi_velocity_1e5_m_per_s": 5.01, "resistivity_times_mean_free_path_1e-16_ohm_m2": 18.1, "lowest_plasma_frequency_eV": 3.81, "highest_plasma_frequency_eV": 4.07, "resistivity_times_mean_free_path_along_best_axis_1e-16_ohm_m2": 16.3, "resistivity_times_mean_free_path_along_worst_axis_1e-16_ohm_m2": 23.1}, "structure": {"cell": {"a": 4.025, "c": 20.128}, "sites": [["Sc", "2a", 0, 0, 0], ["Pd", "2b", 0, 0, 0.5], ["Pd", "4d", 0, 0.5, 0.25], ["Pd", "8g", 0, 0.5, 0.0989], ["As", "4e", 0, 0, 0.3282]], "relaxed_in": "r²SCAN", "starting_structure": "a calculated one from the Alexandria database"}, "ground_state": {"method": "r²SCAN", "program": "dft", "energy_above_hull_meV_per_atom": 23, "magnetic_order": "none"}, "notes_on_the_results": {"notes": ["The plasma frequency is 4.07 eV in the ab plane and 3.81 along c, with a root mean square of 3.99. On their own k-mesh, these sums have 0.40 states per eV and atom at the Fermi level.", "The resistivity times λ is 16.3 × 10⁻¹⁶ Ω m² in the ab plane and 23.1 along c, with a harmonic mean of 18.1."]}, "run_times": {"this_property": ["r²SCAN single point with band energies (10 atoms, 288 k-points, bands at 60 k-points): 19 s on 4 vCPUs (AMD EPYC).", "r²SCAN single point with band energies, 4 runs (10 atoms, 288 k-points): from 12 s (bands at 157 k-points) to 21 s (bands at 320 k-points) on 16 vCPUs (AMD EPYC), summing to 73 s.", "BoltzTraP2, band interpolation and Boltzmann transport, 3 runs (10 atoms, 5 bands): from 6 s (60 irreducible k-points) to 7 s (302 irreducible k-points) on 4 vCPUs (AMD EPYC), summing to 20 s.", "Together these used 22 vCPU-minutes."]}}